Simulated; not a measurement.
{"material": "amorphous SiO₂/largely crystalline HfO₂ with an oxide layer of 50% Ac and 50% Hg", "family": "dipole layers between amorphous silica and largely crystalline hafnia", "design": {"dopant": "Hg", "codopant": "Ac", "share": 50}, "added_cations_1e14_per_cm2": {"Ac": 3.63, "Hg": 3.63}, "method": "Learned potentials made this structure. NEP89 quenched the two films, and PET-MAD relaxed them, and then, with every mass set to 25 u, melted the middle of the stack at 5000 K, held it at 3200 K for 4.5 ps, cooled it to 1400 K in 9 ps and then to 100 K, and relaxed it. r²SCAN at 500 eV (PAW, Γ point, dipole correction) then relaxed it for up to 12 steps, towards 0.12 eV/Å. Atoms tagged 0 stayed where the potentials put them, and those tagged 2 moved as one body. The undoped stacks' and crystalline oxides' values were calculated beforehand in the DFT code, with the same PAW files. A threshold shift is the vacuum step of a blank, which is the same stack with a layer of HfO₂, less this stack's.", "check_against_measurements": "This method missed its check: for six elements, differences between mean shifts were 0.32 V off, where 0.25 was allowed and predicting no change gives 0.44. That supports a large change's direction, and not its size. The other quantities are unchecked. No measured shift was compared for Ac. No measured shift was compared for Hg.", "limits": "There is no silicon channel, gate metal or fixed charge, and the layer was put at the interface by hand. The potentials have no explicit long-range electrostatics. PET-MAD's energies favour large dipoles more than r²SCAN's do, so it probably exaggerates differences between layers. The slab's free faces can set its gap. The melt's height is fixed by an assumed volume for each oxide, which the added thickness mostly repeats.", "note": "This is one small glass. Its step scatters from glass to glass by 0.6 to 1.2 V, depending on the layer, so only the mean of many is a prediction. A state's shares are as the DFT code divides it among the atoms, and another division would give other shares.", "zero_of_the_shifts": "The blank only adds HfO₂ to HfO₂, which should shift nothing, yet its vacuum step lies 0.26 ± 0.05 V from that of the stack with no layer, for an unknown cause. So the zero of these shifts is unsure by about that much, and those from the blank were mostly more negative than the measured ones.", "r2SCAN": {"vacuum_step_hafnia_less_silica_eV": -0.844, "slab_gap_eV": 3.211, "highest_filled_state_shares": {"O": 0.96, "Si": 0.0, "Hf": 0.04, "Ac": 0.0, "Hg": 0.0}, "lowest_empty_state_shares": {"O": 0.56, "Si": 0.04, "Hf": 0.01, "Ac": 0.04, "Hg": 0.35}, "threshold_shift_V": -0.327, "largest_force_left_eV_per_angstrom": 0.274, "dopants": {"Ac": {"effective_coordination_number": 5.42, "oxygen_bond_angstrom": 2.511, "share_of_its_oxygens_on_Si": 0.24, "share_of_its_oxygens_on_Hf": 0.71}, "Hg": {"effective_coordination_number": 2.01, "oxygen_bond_angstrom": 1.981, "share_of_its_oxygens_on_Si": 0.75, "share_of_its_oxygens_on_Hf": 0.0}}, "Si_O_Si_bridges": 42, "oxygens_on_one_Si": 12, "O_O_bonds": 0}, "structure_from_the_learned_potentials": {"cell_angstrom": [10.5, 10.5, 29.0], "elements": "O O O O O Si Si O O O O O O O Si O O Si O O O Si Si Si Si O O Si O O O Si O Si O O O O O O O Si O O O Si O Si O O Si Si O O Si O Si O O Si Si O O O Si O Si O O Si O Si Hf Hf Hf Hf Hf O O O O Hf O O Hf O Hf Hf Hf O O O O Hf O Hf O O O O O O O O O O O O O O O Hf Hf O Hf O Hf O O O Hf O Hf O O O O Hf O Hf O Hf Hf Hf O O O O O O O O O Hf O Ac Hg O O O O O Ac O Ac O O Hg O Hg Hg Ac", "tags": "111011110011111000011110100010110000011011011000010000010010110001100001212121212122212122111222111222212211211212212212111122111111212212212211111111111111111111", "positions_angstrom": [[3.756, 8.635, 12.164], [2.873, 6.097, 12.342], [2.229, 4.691, 10.025], [6.349, 4.383, 5.69], [6.844, 9.053, 9.09], [4.136, 7.125, 12.631], [2.523, 4.652, 11.633], [5.309, 6.423, 11.778], [3.03, 7.819, 6.042], [0.044, 4.913, 8.42], [0.029, 0.136, 10.123], [9.934, 3.423, 14.094], [7.461, 10.462, 11.183], [7.635, 5.222, 11.347], [3.008, 10.018, 11.852], [4.617, 9.996, 6.211], [5.6, 1.878, 5.696], [1.66, 4.864, 8.477], [2.139, 3.711, 7.444], [0.502, 8.299, 17.842], [7.374, 7.903, 11.477], [5.502, 0.795, 16.228], [2.619, 9.908, 8.74], [7.954, 4.515, 5.954], [6.723, 6.482, 10.987], [3.749, 8.804, 8.391], [10.024, 2.492, 7.376], [2.183, 3.877, 5.824], [4.484, 2.202, 10.103], [4.959, 3.397, 7.77], [1.494, 9.982, 12.454], [0.693, 2.771, 13.236], [3.728, 3.622, 5.394], [8.817, 10.15, 6.09], [9.662, 0.844, 5.359], [1.021, 2.878, 5.228], [1.15, 9.013, 8.389], [5.977, 2.284, 12.302], [6.499, 6.528, 9.37], [2.187, 6.271, 7.882], [1.214, 4.13, 12.453], [4.483, 2.218, 11.716], [5.723, 0.973, 8.169], [9.243, 8.605, 9.817], [2.72, 10.13, 10.3], [6.803, 7.678, 8.241], [1.872, 5.429, 5.415], [10.202, 9.527, 8.873], [5.679, 7.827, 7.072], [3.789, 0.855, 12.296], [5.149, 3.364, 6.142], [10.038, 2.383, 5.748], [9.385, 9.998, 7.592], [8.171, 4.303, 7.57], [5.798, 0.552, 6.587], [3.104, 0.94, 8.185], [9.48, 3.697, 8.318], [8.848, 3.365, 5.208], [0.127, 1.754, 12.1], [4.233, 8.568, 6.877], [7.779, 9.066, 10.423], [9.126, 3.258, 9.818], [7.244, 10.468, 6.207], [8.555, 5.945, 5.438], [9.135, 7.288, 6.157], [8.375, 8.193, 14.889], [4.453, 1.933, 8.533], [8.223, 7.359, 7.516], [0.26, 7.228, 6.335], [1.817, 6.752, 6.37], [8.934, 8.699, 5.356], [0.13, 0.156, 11.775], [0.921, 1.333, 23.356], [4.276, 6.191, 18.598], [3.515, 3.083, 22.271], [9.875, 10.036, 18.208], [8.764, 6.583, 22.248], [1.751, 2.065, 14.18], [2.399, 4.832, 21.975], [6.05, 10.083, 19.895], [7.644, 4.834, 21.963], [2.242, 1.232, 16.045], [4.886, 3.087, 23.744], [7.328, 10.078, 23.781], [6.18, 1.332, 23.367], [8.54, 10.11, 20.058], [3.516, 6.585, 22.268], [1.301, 4.461, 19.778], [8.762, 10.083, 22.247], [2.073, 3.081, 23.792], [2.539, 5.058, 18.262], [7.955, 5.673, 17.696], [0.746, 6.564, 19.709], [6.181, 4.833, 23.364], [10.13, 3.083, 23.723], [0.925, 4.831, 23.358], [5.821, 1.055, 17.858], [0.001, 5.663, 16.542], [5.707, 4.939, 19.041], [4.926, 1.339, 21.785], [4.926, 8.333, 21.784], [7.329, 6.583, 23.779], [2.071, 6.584, 23.784], [5.671, 7.879, 18.635], [7.645, 8.332, 21.96], [10.173, 1.336, 21.766], [2.923, 3.111, 20.221], [7.874, 2.987, 20.062], [10.173, 8.337, 21.768], [4.606, 7.337, 14.175], [3.281, 9.955, 20.141], [6.182, 8.331, 23.363], [3.523, 8.216, 15.785], [7.329, 3.084, 23.781], [0.925, 8.334, 23.355], [8.48, 8.424, 18.09], [3.514, 10.086, 22.267], [4.885, 10.086, 23.739], [0.234, 0.28, 16.502], [2.07, 10.084, 23.788], [1.823, 8.282, 19.564], [8.295, 6.677, 20.154], [7.28, 1.174, 19.46], [8.575, 1.165, 17.985], [10.132, 6.584, 23.722], [4.885, 6.585, 23.744], [0.647, 2.586, 19.215], [7.269, 8.422, 19.732], [0.786, 10.142, 19.612], [9.835, 6.592, 18.166], [9.788, 4.658, 18.984], [7.592, 4.883, 19.539], [8.762, 3.084, 22.248], [2.069, 1.344, 19.722], [2.397, 1.336, 21.973], [10.173, 4.832, 21.77], [7.32, 4.388, 15.386], [2.4, 8.337, 21.974], [4.923, 4.838, 21.785], [3.3, 6.863, 20.179], [10.129, 10.089, 23.721], [7.644, 1.333, 21.969], [5.04, 9.68, 16.406], [4.552, 9.84, 18.553], [9.597, 9.864, 12.726], [9.49, 3.249, 16.86], [8.818, 4.498, 12.744], [2.503, 9.85, 15.266], [4.338, 6.354, 16.562], [1.306, 2.947, 16.577], [2.976, 0.798, 17.988], [1.931, 7.253, 15.157], [6.833, 6.675, 15.844], [4.242, 1.694, 15.743], [0.205, 8.891, 14.811], [6.779, 0.964, 15.25], [3.173, 8.325, 17.94], [8.064, 1.701, 10.38], [3.672, 3.589, 12.073], [6.452, 3.235, 14.019], [7.603, 10.046, 13.808], [2.212, 4.982, 15.838]]}, "structure_after_r2SCAN": {"cell_angstrom": [10.5, 10.5, 29.0], "elements": "O O O O O Si Si O O O O O O O Si O O Si O O O Si Si Si Si O O Si O O O Si O Si O O O O O O O Si O O O Si O Si O O Si Si O O Si O Si O O Si Si O O O Si O Si O O Si O Si Hf Hf Hf Hf Hf O O O O Hf O O Hf O Hf Hf Hf O O O O Hf O Hf O O O O O O O O O O O O O O O Hf Hf O Hf O Hf O O O Hf O Hf O O O O Hf O Hf O Hf Hf Hf O O O O O O O O O Hf O Ac Hg O O O O O Ac O Ac O O Hg O Hg Hg Ac", "tags": "111011110011111000011110100010110000011011011000010000010010110001100001212121212122212122111222111222212211211212212212111122111111212212212211111111111111111111", "positions_angstrom": [[3.727, 8.643, 11.95], [2.841, 6.125, 12.255], [2.233, 4.685, 9.991], [6.349, 4.383, 5.69], [6.856, 9.053, 9.056], [4.089, 7.171, 12.52], [2.495, 4.678, 11.594], [5.271, 6.429, 11.721], [3.03, 7.819, 6.042], [0.044, 4.913, 8.42], [0.004, 0.167, 10.049], [9.844, 3.375, 13.934], [7.391, 10.492, 11.078], [7.575, 5.23, 11.279], [2.969, 10.042, 11.756], [4.617, 9.996, 6.211], [5.6, 1.878, 5.696], [1.66, 4.864, 8.477], [2.139, 3.711, 7.444], [0.2, 8.193, 17.649], [7.353, 7.898, 11.418], [5.107, 0.86, 16.174], [2.609, 9.928, 8.68], [7.954, 4.515, 5.954], [6.681, 6.499, 10.938], [3.749, 8.804, 8.391], [10.024, 2.492, 7.376], [2.183, 3.877, 5.824], [4.258, 2.21, 10.02], [4.959, 3.397, 7.77], [1.452, 9.94, 12.324], [0.645, 2.796, 13.091], [3.728, 3.622, 5.394], [8.817, 10.15, 6.09], [9.662, 0.844, 5.359], [1.021, 2.878, 5.228], [1.15, 9.013, 8.389], [5.917, 2.318, 12.047], [6.448, 6.518, 9.324], [2.187, 6.271, 7.882], [1.144, 4.205, 12.376], [4.381, 2.216, 11.62], [5.723, 0.973, 8.169], [9.245, 8.602, 9.815], [2.714, 10.276, 10.21], [6.803, 7.678, 8.241], [1.872, 5.429, 5.415], [10.202, 9.527, 8.873], [5.679, 7.827, 7.072], [3.748, 0.86, 12.269], [5.149, 3.364, 6.142], [10.038, 2.383, 5.748], [9.385, 9.998, 7.592], [8.171, 4.303, 7.57], [5.798, 0.552, 6.587], [3.09, 0.925, 8.032], [9.48, 3.697, 8.318], [8.848, 3.365, 5.208], [0.198, 1.788, 11.926], [4.233, 8.568, 6.877], [7.772, 9.092, 10.41], [9.13, 3.255, 9.807], [7.244, 10.468, 6.207], [8.555, 5.945, 5.438], [9.135, 7.288, 6.157], [8.112, 7.985, 14.718], [4.41, 1.918, 8.476], [8.223, 7.359, 7.516], [0.26, 7.228, 6.335], [1.817, 6.752, 6.37], [8.934, 8.699, 5.356], [0.086, 0.172, 11.71], [0.568, 1.215, 23.138], [3.921, 6.096, 18.382], [3.163, 2.966, 22.053], [9.557, 9.908, 18.001], [8.411, 6.465, 22.03], [1.718, 2.186, 14.072], [2.047, 4.714, 21.758], [5.737, 9.949, 19.711], [7.292, 4.716, 21.745], [1.915, 1.158, 15.923], [4.534, 2.97, 23.527], [6.976, 9.96, 23.563], [5.828, 1.214, 23.149], [8.224, 9.97, 19.85], [3.164, 6.467, 22.05], [0.979, 4.368, 19.603], [8.409, 9.965, 22.029], [1.72, 2.963, 23.574], [2.21, 4.969, 18.077], [7.667, 5.501, 17.528], [0.426, 6.473, 19.523], [5.828, 4.715, 23.147], [9.778, 2.965, 23.505], [0.573, 4.713, 23.14], [5.441, 1.063, 17.792], [-0.32, 5.611, 16.3], [5.382, 4.884, 18.834], [4.573, 1.222, 21.568], [4.574, 8.216, 21.566], [6.977, 6.466, 23.561], [1.719, 6.466, 23.567], [5.359, 7.775, 18.395], [7.293, 8.215, 21.742], [9.82, 1.219, 21.548], [2.611, 2.994, 20.008], [7.574, 2.874, 19.822], [9.821, 8.219, 21.55], [4.509, 7.439, 14.059], [2.943, 9.836, 19.948], [5.83, 8.213, 23.145], [3.263, 8.155, 15.616], [6.976, 2.966, 23.563], [0.572, 8.216, 23.138], [8.16, 8.294, 17.854], [3.162, 9.968, 22.05], [4.532, 9.968, 23.522], [-0.08, 0.186, 16.315], [1.718, 9.966, 23.571], [1.484, 8.176, 19.354], [7.951, 6.562, 19.946], [6.958, 1.05, 19.291], [8.194, 0.979, 17.776], [9.779, 6.466, 23.504], [4.532, 6.467, 23.526], [0.288, 2.47, 19.085], [6.957, 8.298, 19.494], [0.452, 10.034, 19.414], [9.538, 6.469, 17.938], [9.536, 4.564, 18.776], [7.243, 4.771, 19.352], [8.41, 2.966, 22.03], [1.718, 1.243, 19.534], [2.045, 1.218, 21.755], [9.821, 4.714, 21.552], [7.131, 4.161, 15.274], [2.048, 8.219, 21.757], [4.571, 4.72, 21.567], [2.973, 6.759, 19.974], [9.776, 9.971, 23.504], [7.292, 1.215, 21.752], [4.715, 9.723, 16.264], [4.224, 9.733, 18.396], [9.504, 9.992, 12.65], [9.178, 3.097, 16.756], [8.764, 4.426, 12.595], [2.222, 9.782, 15.102], [4.03, 6.234, 16.342], [0.987, 2.825, 16.477], [2.643, 0.681, 17.818], [1.76, 7.164, 14.893], [6.499, 6.418, 15.699], [3.894, 1.775, 15.678], [0.012, 8.778, 14.544], [6.401, 1.043, 15.19], [2.874, 8.213, 17.747], [8.063, 1.701, 10.366], [3.604, 3.587, 12.051], [6.358, 3.162, 13.78], [7.263, 9.782, 14.689], [1.912, 4.84, 15.624]]}, "run_times": ["melt and quench of 2 cells with the learned potential PET-MAD, 64 runs (162 atoms): 2,187 to 12,971 s each on 4 vCPUs (AMD EPYC, Intel Xeon).", "r²SCAN relaxation, 117 runs (162 atoms): 395 to 4,771 s each on 16 vCPUs (AMD EPYC, Intel Xeon).", "HSE06 single point (162 atoms): 1,364 s on 16 vCPUs (AMD EPYC)."]}